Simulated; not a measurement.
{"formula": "KCe2AgSe4", "space_group": "Cmcm", "property": "magnetic ground state among collinear orders", "method": {"name": "r²SCAN+rVV10", "program": "dft", "known_error": "On compounds of Ce, Yb and the actinides in our tests, it told rightly whether a magnet has a net moment or is an antiferromagnet in 29 of 41, and gave moments to 30 of 43 that have no magnetic order. Its competing phases and elements may have used any of our builds. Put on one zero, their energies agreed within 0.13 meV per atom in nine of ten, but about one magnetic run in fifty ended in another state."}, "notes": ["The moments are spins alone, and a site's is that within a sphere whose radius is about 0.4 of its atom's shortest bond.", "r²SCAN leaves the 4f electron of trivalent Ce at the Fermi level, which can make an insulator a metal. A partly filled 4f shell has several states in r²SCAN, and a calculation can end in one that is up to 0.1 eV per atom above the lowest.", "Beside the open 4f shell of trivalent Ce, Eu or Yb, the gap in r²SCAN+rVV10 usually opens at the 4f levels, and was 4 to 8 times too narrow in our tests on five oxides.", "The moment on Ce is the spin alone, without the orbital moment, which opposes the spin and is usually larger."], "caution": "Some of these results are doubtful; see the notes after them.", "values": {"magnetic_order": "antiferromagnetic", "kind_of_order_is_decided_in_this_method": true, "net_moment_μB_per_formula_unit": 0.0, "site_moments_μB": {"Ce": [1.02, -1.02]}, "list_of_orders": [{"order": "spins opposed in none of the Ce–Ce pairs at 4.27 Å, all at 4.32 Å, half at 4.44 Å, all at 5.49 Å and all at 6.07 Å", "energy_meV_per_magnetic_atom": -1.4}, {"order": "the ground state's order (spins opposed in all of the Ce–Ce pairs at 4.27 Å, none at 4.32 Å, all at 4.44 Å, all at 5.49 Å and all at 6.07 Å)", "energy_meV_per_magnetic_atom": -1.3}, {"order": "spins opposed in none of the Ce–Ce pairs at 4.27 Å, all at 4.32 Å, half at 4.44 Å, none at 5.49 Å and all at 6.07 Å", "energy_meV_per_magnetic_atom": -1.1}, {"order": "spins opposed in all of the Ce–Ce pairs at 4.27 Å, none at 4.32 Å, none at 4.44 Å, all at 5.49 Å and all at 6.07 Å", "energy_meV_per_magnetic_atom": -0.8}, {"order": "parallel spins", "energy_meV_per_magnetic_atom": 0}]}, "structure": {"cell": {"a": 4.323, "b": 14.289, "c": 14.896}, "sites": [["K", "4c", 0, 0.1175, 0.25], ["Ag", "4c", 0, 0.8438, 0.25], ["Ce", "8f", 0, 0.3674, 0.0657], ["Se", "4a", 0, 0, 0], ["Se", "4c", 0, 0.4479, 0.25], ["Se", "8f", 0, 0.2677, 0.6092]], "relaxed_in": "r²SCAN+rVV10", "starting_structure": "a calculated one from the Alexandria database"}, "ground_state": {"method": "r²SCAN+rVV10", "program": "dft", "energy_above_hull_meV_per_atom": 0}, "notes_on_the_results": {"notes": ["By their coarse meshes of k-points, the list's energies can be several meV off.", "Spins are opposed in all of the Ce–Ce pairs at 4.27 Å and in none at 4.32 Å. The spins form alternating (001) layers, 2.0 to 5.5 Å apart. The pairs that Se bridges at over 140° are Ce–Se–Ce at 6.07 Å (180°), all opposed.", "This is the lowest state found from 14 collinear starts. The list's distances and energies, per Ce, are from rougher runs with fewer k-points, on the structure relaxed from parallel spins. With the full k-points, and relaxed only where that promised a gain, this state lies 1.3 meV per Ce below parallel spins. Relaxing this order promised next to no gain, so its structure is the one to which the parallel start relaxed. The order that is lowest in the list has no final run to set against this one, so the pattern of the opposed spins is in doubt. The list leaves out further states, from −0.8 up."]}}